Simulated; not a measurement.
{"formula": "C22H27CoO6Ti", "space_group": "P1", "property": "effective masses", "method": {"name": "r²SCAN+rVV10 without spin–orbit coupling or phonons, as the bare bands' conductivity masses, averaged over each edge's carriers at 300 K", "program": "The DFT code and BoltzTraP2 26.3.1"}, "notes": ["A carrier's mass is the harmonic mean over directions.", "The distance to the next band is the least at one k-point, among the states within 0.1 eV of the edge.", "A density-of-states mass gives the effective density of states at 300 K, and can lie under the conductivity mass where a band isn't parabolic.", "Values are capped at 50 mₑ. A heavier mass is only rough, and the interpolation's noise can make it far too light.", "Coordinates of k are in the reciprocal axes of the conventional cell.", "The remaining notes are on the crystal's structure and ground state.", "In a crystal of molecules, the gap in r²SCAN+rVV10 was typically 35 to 45% narrower than by G₀W₀ in our tests."], "values": {"electron_mass_mₑ": "over 50", "electron_masses_by_direction_mₑ": {"at 9° from a": 28, "at 20° from [011]": "over 50", "at 14° from [01−1]": "over 50"}, "electron_density_of_states_mass_mₑ": 15, "effective_density_of_conduction_states_at_300_K_per_cm3": 1.4e+21, "conduction_bottom_at": "zone-boundary point k = (0.5, 0, −0.5)", "distance_to_the_next_conduction_band_eV": 0.66, "hole_mass_mₑ": "over 50", "hole_masses_by_direction_mₑ": {"at 16° from a": "over 50", "at 4° from [11−1]": "over 50", "at 21° from [011]": "over 50"}, "hole_density_of_states_mass_mₑ": 27, "effective_density_of_valence_states_at_300_K_per_cm3": 3.5e+21, "valence_top_at": "zone-boundary point k = (0.5, 0, −0.5)", "distance_to_the_next_valence_band_eV": 0.02}, "structure": {"cell": {"a": 7.44, "b": 9.414, "c": 9.44, "alpha": 112.07, "beta": 97.01, "gamma": 112.53}, "sites": [["Ti", "1a", 0.0064, -0.0029, -0.0001], ["Co", "1a", 0.1245, 0.7388, 0.4232], ["H", "1a", 0.0555, 0.3291, 0.3117], ["H", "1a", 0.0846, 0.3611, 0.0542], ["H", "1a", 0.1222, 0.1651, 0.7793], ["H", "1a", 0.1616, 0.2623, 0.4396], ["H", "1a", 0.2257, 0.7778, 0.9491], ["H", "1a", 0.2738, 0.9721, 0.2551], ["H", "1a", 0.2905, 0.9772, 0.8], ["H", "1a", 0.389, 0.3, 0.3005], ["H", "1a", 0.3997, 0.3026, 0.0221], ["H", "1a", 0.4154, 0.4108, 0.8109], ["H", "1a", 0.4559, 0.6258, 0.8786], ["H", "1a", 0.5579, 0.5668, 1.0139], ["H", "1a", 0.551, 0.8547, 0.8274], ["H", "1a", 0.5807, 0.3996, 0.5918], ["H", "1a", 0.5754, 0.5968, 0.6311], ["H", "1a", 0.6068, 0.9823, 0.4152], ["H", "1a", 0.6277, 0.9138, 0.1438], ["H", "1a", 0.7268, 0.1693, 0.0809], ["H", "1a", 0.7393, 0.2444, 0.3767], ["H", "1a", 0.7243, 0.3522, 0.8155], ["H", "1a", 0.7725, 0.8216, 0.2045], ["H", "1a", 0.8078, 0.5843, 0.629], ["H", "1a", 0.7981, 0.8517, 0.6424], ["H", "1a", 0.8582, 0.0151, 0.4848], ["H", "1a", 0.8744, 0.5335, 1.0066], ["H", "1a", 0.9126, 0.3119, 0.5628], ["H", "1a", 0.9635, 0.5147, 0.8376], ["C", "1a", -0.0037, 0.126, 0.8257], ["C", "1a", 0.0216, 0.2352, 0.3585], ["C", "1a", 0.1823, 0.665, 0.5571], ["C", "1a", 0.2303, 0.963, 0.5175], ["C", "1a", 0.2322, 0.6854, 0.2696], ["C", "1a", 0.2743, 0.915, 0.0053], ["C", "1a", 0.2999, 0.0173, 0.1663], ["C", "1a", 0.3025, 0.0193, 0.9257], ["C", "1a", 0.3554, 0.1892, 0.1894], ["C", "1a", 0.362, 0.191, 0.0427], ["C", "1a", 0.5257, 0.5463, 0.8901], ["C", "1a", 0.6682, 0.5404, 0.6619], ["C", "1a", 0.6929, 0.9629, 0.8491], ["C", "1a", 0.7197, 0.5881, 0.8403], ["C", "1a", 0.7596, 0.0313, 0.4032], ["C", "1a", 0.7592, 0.9393, 0.2332], ["C", "1a", 0.787, 0.1278, 0.9833], ["C", "1a", 0.8278, 0.4915, 0.8774], ["C", "1a", 0.8524, 0.2201, 0.4354], ["C", "1a", 0.8238, 0.9604, 0.7524], ["C", "1a", 0.8579, 0.6463, 0.3514], ["C", "1a", 0.9762, 0.2289, 0.9704], ["O", "1a", 0.2185, 0.6154, 0.6471], ["O", "1a", 0.3047, 0.1136, 0.579], ["O", "1a", 0.3088, 0.6569, 0.1697], ["O", "1a", 0.6812, 0.5884, 0.3092], ["O", "1a", 0.8549, 0.7697, 0.9326], ["O", "1a", 0.9454, 0.0625, 0.2232]], "relaxed_in": "r²SCAN+rVV10", "starting_structure": "a measured one from the Crystallography Open Database"}, "ground_state": {"method": "r²SCAN+rVV10", "program": "dft", "energy_above_hull_meV_per_atom": 217, "magnetic_order": "none"}, "notes_on_the_results": {"notes": ["Electrons, whose edge lies at the zone-boundary point k = (0.5, 0, −0.5): 27.5 mₑ at 9° from a, 62 at 20° from [011] and 380 at 14° from [01−1], with a harmonic mean of 54. Their density-of-states mass, with all bands and valleys, is 14.9 mₑ. At the edge's own wavevector, the next band lies 0.69 eV higher. Among the states within 0.1 eV of the edge, that vertical distance falls to about 0.66 eV.", "Holes, whose edge lies at the zone-boundary point k = (0.5, 0, −0.5): 370 mₑ at 16° from a, 660 at 4° from [11−1] and 1400 at 21° from [011], with a harmonic mean of 610. Their density-of-states mass, with all bands and valleys, is 26.8 mₑ. At the edge's own wavevector, the next band lies 0.05 eV lower. Among the states within 0.1 eV of the edge, that vertical distance falls to about 0.02 eV.", "The remaining notes are on the crystal's structure and ground state.", "Its volume ends 6% smaller than in the measured structure from which it began. The calculation leaves out thermal and zero-point expansion."], "on_the_method": {"known_error": "We have no test on crystals of molecules or on bands as narrow as its electrons' and holes', whose masses depend strongly on the functional, and whose real carriers often hop as small polarons."}}, "run_times": {"this_property": ["r²SCAN+rVV10 single point with band energies, 4 runs (57 atoms, 3×3×3 k-mesh): from 25 s (bands at 24 k-points) to 1.9 min (bands at 320 k-points) on 16 vCPUs (AMD EPYC), summing to 4.4 min.", "BoltzTraP2, band interpolation and Boltzmann transport (57 atoms, 5 bands, 61 irreducible k-points): 3 s on 4 vCPUs (AMD EPYC).", "Together these used 70 vCPU-minutes."]}}